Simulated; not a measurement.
{"film": "amorphous In–Zn oxide (In:Zn = 2:1)", "defect": "one H in an oxygen vacancy", "method": "Plane-wave PAW DFT in VASP 6.6.1, with the potentials In_d, Ga_d_GW, Zn, O and H, at 450 eV, in a periodic amorphous cell of about 72 metal atoms, made self-consistent at the one k-point (¼, ¼, ¼). Each run begins with a rough one in PBEsol, which in a charged cell gives a BRMIX warning, as it starts from neutral atoms. Every run is a single point at a structure that r²SCAN relaxed in our DFT code, in a cell that a learned potential had quenched. A defect's structure is a minimum from a search about one site. It needn't be the lowest there, nor its charge the stable one. The cell has one defect for about 100 O, and a uniform background cancels any charge. Its O are matched to the perfect film's by the least movement, which also names any vacant site, and a distance from the defect is from the nearest of that site and its H. r²SCAN and LAK are meta-GGAs, and HSE06 is a screened hybrid. A shift is a core electron's binding energy, as XPS sees it, less its element's mean in the perfect cell. An initial-state shift has no hole, and is that of the depth of r²SCAN's 1s level, for the metals too. A shift with the hole comes from the cost in total energy of taking an electron from one atom's O 1s, In 3d, Ga 2p or Zn 2p shell and out of the cell, while the valence electrons relax, without spin, and the atoms and the other core electrons are held. That cost less the 1s level's depth is set against its mean over eight O, or two atoms of that metal, drawn at random from the perfect cell, and the difference is added to the initial-state shift. A defect's cell is aligned with the perfect one on the levels of the half of the atoms that lie furthest from the defect. The atoms described are any hydroxyl's O, the nearest metal to any H on metal and, where electrons are trapped, the nearby metal or pair of metals whose spheres gain most s electrons in r²SCAN. Beside an H, those must also match the metals that hold the electrons in our DFT code. If that leaves no O or no metal, the most changed one is added, which is that within 4 Å whose 1s level the defect moves most, up or down. In, Ga and Zn count as bonded to O within 2.65, 2.35 and 2.5 Å, and to H within 2.45, 2.2 and 2.25, and H to O within 1.3.", "film's_making": "The film is modelled by 8 cubic, periodic and stoichiometric cells of 168 atoms, with no surface and no hydrogen of their own. A learned potential cooled each from a melt, at 30 K/ps from 1,900 to 700 K, at no pressure. Most compositions were cooled more slowly, but those like this one then tend to crystallise. r²SCAN relaxed the cells to zero pressure, though a cube keeps a shear stress of about 1 GPa, and aged them: it put a vacancy (neutral, and +2) or a proton at each O, or a hydride beside each metal atom, relaxed, undid that and relaxed again, and kept any form that was over 0.04 eV lower with no O–O or metal–metal bond. A wider search can still find lower ones. A sputtered or ALD film isn't made so, and its structure may differ.", "known_errors": "An initial-state shift can have the wrong sign beside a defect: in our first 450 or so defects, r²SCAN's hole added 0.4 to 1.0 eV at a hydroxyl, and took 0.3 to 1.0 eV from a metal with trapped electrons, 0.2 ± 0.1 from a hydride's metal and 0.1 ± 0.2 from an O beside a vacancy. Beside a charged defect that was alone, with no free carriers, the shifts would be roughly 0.2 eV higher for each positive charge and lower for each negative one, which can be 100% of them, and that isn't added. The few drawn atoms leave the zero of the shifts with a hole unsure by about 0.04 eV, or 8% of a shift of 0.5 eV. In five defects' cells, a cutoff of 600 eV or four k-points moved r²SCAN's shifts by at most 0.01 eV, or 2% of their mean size. Between gases, such shifts were within about 5% of those of PySCF with all electrons, though each metal had only two or three gases. No larger cell was tried, and no second code has repeated a film.", "lab_check": "Against hydroxyls' measured O 1s shifts in eight crystalline hydroxides and oxyhydroxides, r²SCAN's were 14% (0.16 eV) off on average, mostly too small, which passes our bar of 25%. LAK's and HSE06's were 12% off. In amorphous InGaZnO₄, ZnGa₂O₄ and ZnAl₂O₄, seven separations of O 1s from a metal's line, less the same in that metal's own oxide, were 92% (0.23 eV) off in r²SCAN, which misses that bar, though the sources themselves scatter by 0.1 to 0.3 eV. The shifts of metal–metal bonds in GaSe and InSe had the right sign and were 33% too small, but are too few for a test. No shift at a vacancy or a hydride was checked.", "series": "XPS shifts: single H atoms in oxygen vacancies in amorphous In–Zn oxide (In:Zn = 2:1)", "cell": {"name": "cell 5, site 150", "atoms_with_no_defect": "In48 Zn24 O96", "side_Å": 12.98, "film's_density_g/cm³": 6.48}, "charge": "+1", "hydrogen_is": "H on metal", "metals_about_the_vacant_site_in_the_perfect_film": "In3", "atoms_within_4_Å_of_the_defect_or_described_below,_by_their_numbers_in_this_cell,_xyz_in_Å": "the vacant site: -0.13 0.13 -0.12; H 167: 0.00 0.00 0.00; In 46: 1.58 0.47 0.76; In 6: 0.47 -1.89 -0.91; O 138: -2.07 0.69 -1.38; In 0: -2.36 0.01 0.78; O 75: 2.25 -0.73 -1.16; O 122: -1.87 -2.02 -0.25; O 113: -1.31 -0.78 2.32; O 81: 0.64 1.51 2.37; O 86: -0.50 -1.37 -2.69; In 36: -0.59 0.74 -3.11; O 117: 0.82 -2.92 0.90; O 156: -2.24 2.12 1.16; In 19: -1.60 2.90 -0.76; Zn 60: -2.55 -1.32 -1.99; O 110: 2.90 -1.01 1.50; O 97: 2.82 1.97 0.12; In 8: -1.41 -2.91 1.82; O 164: -0.84 2.80 -2.68; O 93: -0.24 3.95 0.48; In 1: -0.38 0.25 3.93; Zn 59: 2.77 0.20 -2.84", "about_this_form": ["This form is a minimum in r²SCAN, but not in HSE06. Relaxing it in HSE06 in our DFT code led to another structure, with a move of 0.8 Å. All values here, HSE06's included, are at r²SCAN's structure."], "atoms": [{"line": "O 1s of atom 138", "is": "the most changed O within 4 Å", "neighbours_(and_how_many_O_each_metal_has)": "Zn at 2.16 Å (5 O), In at 2.27 Å (6 O), In at 2.28 Å (5 O), In at 2.28 Å (5 O), In at 2.34 Å (5 O)", "from_the_defect_Å": 2.38, "in_the_perfect_film": "Zn at 2.08 Å (5 O), In at 2.15 Å (6 O), In at 2.20 Å (5 O), In at 2.40 Å (5 O), In at 2.42 Å (6 O)", "moved_from_there_Å": 0.28, "initial-state_shift_in_r²SCAN_eV": 0.46, "of_which_the_change_from_the_perfect_film_eV": 0.39, "shift_with_the_hole_eV": {"r²SCAN": 0.35, "LAK": 0.36, "HSE06": 0.38}}, {"line": "In 3d of atom 46", "is": "the nearest metal to an H on metal", "neighbours": "O at 2.04, 2.12, 2.14 and 2.36 Å; H at 1.81 Å; nearest metal In at 3.09 Å", "from_the_defect_Å": 1.81, "in_the_perfect_film": "O at 2.03, 2.05, 2.13, 2.14 and 2.41 Å; nearest metal In at 3.09 Å", "moved_from_there_Å": 0.07, "initial-state_shift_in_r²SCAN_eV": 0.62, "of_which_the_change_from_the_perfect_film_eV": 0.51, "shift_with_the_hole_eV": {"r²SCAN": 0.52, "LAK": 0.52, "HSE06": 0.52}}], "other_atoms_within_4_Å": {"columns": "the atom (and its neighbours), its distance from the defect in Å, its initial-state shift in r²SCAN, and the change in that from the perfect film, in eV", "rows": ["In 6 (5 O and 1 H, was 6 O) 2.15 0.39 0.48", "In 0 (5 O, was 6 O) 2.41 0.35 0.48", "O 75 (In2Zn2) 2.64 0.06 0.20", "O 122 (In3Zn2) 2.76 0.41 0.20", "O 113 (In3, was In3Zn) 2.77 -0.21 0.08", "O 81 (In4) 2.88 0.16 0.02", "O 86 (In3Zn) 2.99 0.52 0.25", "In 36 (5 O) 3.09 0.17 0.13", "O 117 (In4) 3.16 0.49 0.07", "O 156 (In3Zn) 3.17 0.08 0.08", "In 19 (5 O) 3.20 0.46 -0.05", "Zn 60 (5 O) 3.39 0.28 0.19", "O 110 (In2Zn2) 3.42 0.70 0.07", "O 97 (In3) 3.44 0.27 0.04", "In 8 (6 O) 3.71 -0.25 -0.03", "O 164 (In3) 3.76 0.19 0.07", "O 93 (In4) 3.87 0.55 0.03", "In 1 (6 O) 3.95 -0.47 -0.05", "Zn 59 (4 O) 3.97 -0.11 0.01"]}, "initial-state_shifts_in_r²SCAN_of_the_cell's_95_O": {"mean_change_from_the_perfect_film_of_the_12_within_4_Å_eV": 0.13, "greatest_eV": {"here": 0.7, "at_the_same_sites_in_the_perfect_film": 0.73}, "number_over_+0.8_eV": {"here": 0, "at_the_same_sites_in_the_perfect_film": 0}}, "rough_addition_to_the_shifts_beside_the_defect_if_it_were_alone,_with_no_background_or_free_carriers,_as_a_point_charge_in_the_film's_calculated_static_permittivity_eV": 0.18, "mean_seconds_for_one_hole_on_16_vCPUs,_with_the_last_two_starting_from_r²SCAN's_orbitals": {"the start in PBEsol": 414, "r²SCAN": 539, "LAK": 668, "HSE06": 2215}, "run_times": ["r²SCAN ground state, with core levels and field gradients, in VASP, 2 runs (168 atoms): 645 to 785 s each on 16 vCPUs (AMD EPYC, Intel Xeon).", "single points with a core hole in r²SCAN, then LAK, then HSE06, in VASP, 2 runs (168 atoms): 2,264 to 5,411 s each on 16 vCPUs (AMD EPYC, Intel Xeon).", "LAK ground state, with core levels and field gradients, in VASP (168 atoms): 786 s on 16 vCPUs (Intel Xeon).", "HSE06 ground state, with core levels and field gradients, in VASP (168 atoms): 2,618 s on 16 vCPUs (Intel Xeon)."]}